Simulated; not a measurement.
{"material": "WGe₂ on β-Ga₂O₃(001)", "family": "contacts to zinc oxide and gallium oxide", "design": {"semiconductor": "beta-Ga2O3", "face": "(001)", "contact": "WGe2"}, "name": "WGe₂ on β-Ga₂O₃(001)", "semiconductor": "beta-Ga2O3", "semiconductor_face": "(001)", "contact": "WGe2", "contact_structure": "MoSi₂ type", "contact_space_group": "I4/mmm", "spin": "none, so any magnetic order is left out", "terminating_element": null, "segregated_element": null, "method": "Periodic cells of alternating semiconductor and contact, each with two interfaces and its own orientation of the contact, which takes the strain. The learned potential PET-MAD chose each cell's endings and arrangement. The DFT code then relaxed all but the semiconductor's middle in r²SCAN (PAW, 480 eV). A barrier joins r²SCAN's Fermi level to the bulk's HSE06 band edges through the electrostatic potential in that middle. It and the interface energy are means of the cell's two interfaces. The interface energy is against the bulk semiconductor and the strained contact, whose strain energy is the learned potential's, at the chemical potentials given, which are in the middle of any range that is left free, and against the pure element for any added atoms. That with no reservoir has each cell at the potentials that favour it least, of those that the two crystals allow. A relaxation has settled once its forces are under 0.12 eV/Å and the next step promises under 0.03 eV, or once they are under 0.35 eV/Å and two steps have gained under 0.03 eV.", "check_against_measurements": {"summary": "This method failed its comparison with measurements on such contacts. Against published electron barriers of 28 contacts on ZnO and β-Ga₂O₃, it was 0.57 eV off (root mean square), and 0.28 eV too low on average. The difference between two contacts was 0.75 eV off, which is worse than the 0.25 eV of predicting none, as it makes barriers vary with the metal far more than measured ones do. Compounds and interface energies are unchecked. That comparison came before the search was made to favour stoichiometric faces, and a rerun of most of its cases was still worse than predicting none. The calculated gaps of ZnO and β-Ga₂O₃ are only 2.50 and 4.19 eV, against a measured 3.35 (as quoted in Allen's thesis, University of Canterbury, 2008) and 4.88 (as quoted by Mock et al., Physical Review B 96, 245205, 2017), so hole barriers are probably too low. So these values are this method's, and aren't known to be a real contact's.", "properties": {}}, "notes": ["every interface is clean and at 0 K; the search lets the outer 3 to 4 Å of each crystal mix, which for a reactive metal can take up most or all of the contact, as that may be only 11 Å thick", "the search is short and can miss the lowest arrangement, and the barriers have no image lowering or band bending", "the k-mesh is shifted to leave out the zone's centre, so states at a band's very edge aren't sampled; a negative barrier means that the Fermi level lies in the band, and its size is rough", "in choosing the cells, any more or less O than a stoichiometric face has was priced at whichever end of the semiconductor's range of chemical potentials favours it least"], "caution": "Some of these results are doubtful; see the notes after them.", "electron_barrier_eV": 0.76, "hole_barrier_eV": 3.42, "hse06_band_gap_eV": 4.19, "interface_energy_J_per_m2": 1.7, "interface_energy_with_no_reservoir_J_per_m2": 1.7, "values_are": "means over the cells", "cells_without_a_result": 0, "barrier_standard_error_eV": 0.19, "barrier_standard_error_is": "from the 0.27 eV by which such a contact's cells usually scatter", "chemical_potentials_against_the_elements_eV": {"Ga": -2.64, "O": -1.72, "W": 0.13, "Ge": 0.13}, "cells": [{"contact_face": "(110)", "contact_strains_percent": [3.7, -6.6], "area_angstrom2": 74.5, "formula": "Ga64Ge47O96W21", "electron_barrier_eV": 0.71, "hole_barrier_eV": 3.48, "interface_energy_J_per_m2": 1.67, "k_mesh": [4, 4, 1], "largest_force_eV_per_angstrom": 0.11, "relaxation_settled": true, "thickest_mixed_layer_angstrom": 0.0, "contact_atoms": 68, "contact_atoms_over_3.6_angstrom_from_the_semiconductors": 48, "structure_from_the_learned_potential": {"lattice_angstrom": [[4.557, 6.128, 0.0], [-7.596, 6.128, 0.0], [3.723, 0.152, 37.091]], "species": ["Ge", "W", "Ge", "Ge", "Ge", "Ge", "Ge", "Ge", "Ge", "W", "W", "W", "W", "W", "Ge", "W", "Ge", "Ge", "Ge", "Ge", "Ge", "Ge", "Ge", "O", "O", "O", "O", "O", "Ga", "Ga", "Ga", "Ga", "O", "O", "O", "Ga", "Ga", "Ga", "Ga", "O", "O", "O", "O", "O", "O", "O", "O", "Ga", "Ga", "Ga", "Ga", "O", "O", "O", "O", "Ga", "Ga", "Ga", "Ga", "O", "O", "O", "O", "O", "O", "O", "O", "Ga", "Ga", "Ga", "Ga", "O", "O", "O", "O", "Ga", "Ga", "Ga", "Ga", "O", "O", "O", "O", "O", "O", "O", "O", "Ga", "Ga", "Ga", "Ga", "O", "O", "O", "O", "Ga", "Ga", "Ga", "Ga", "O", "O", "O", "O", "O", "O", "O", "O", "Ga", "Ga", "Ga", "Ga", "O", "O", "O", "O", "Ga", "Ga", "Ga", "Ga", "O", "O", "O", "O", "O", "O", "O", "O", "Ga", "Ga", "Ga", "Ga", "O", "O", "O", "O", "Ga", "Ga", "Ga", "Ga", "O", "O", "O", "O", "O", "O", "O", "O", "Ga", "Ga", "Ga", "Ga", "O", "O", "O", "O", "Ga", "Ga", "Ga", "Ga", "O", "O", "O", "O", "O", "O", "O", "O", "Ga", "Ga", "Ga", "Ga", "O", "O", "O", "O", "Ga", "Ga", "Ga", "Ga", "O", "O", "O", "O", "Ge", "Ge", "Ge", "Ge", "Ge", "Ge", "W", "Ge", "W", "W", "Ge", "W", "W", "Ge", "Ge", "W", "Ge", "Ge", "Ge", "Ge", "Ge", "Ge", "Ge", "Ge", "Ge", "Ge", "Ge", "Ge", "Ge", "W", "W", "W", "W", "Ge", "Ge", "Ge", "Ge", "Ge", "Ge", "Ge", "Ge", "W", "W", "W", "W"], "cartesian_positions_angstrom": [[1.621, 2.277, -15.076], [-0.654, 7.399, -15.188], [0.545, 4.868, -15.044], [2.0, 6.897, -15.063], [-3.633, 3.282, -15.058], [-1.789, 9.919, -14.992], [-3.305, 7.871, -14.991], [-2.154, 5.354, -14.992], [0.167, 0.141, -14.872], [-1.024, 2.854, -15.065], [3.21, 4.279, -15.115], [-4.83, 5.81, -15.008], [1.204, 3.598, -12.881], [1.463, 8.134, -12.855], [-0.49, 1.685, -12.818], [-2.832, 6.568, -12.733], [-1.061, 8.26, -12.766], [-3.709, 9.378, -12.618], [-1.584, 4.107, -12.561], [-4.345, 4.432, -12.595], [-5.387, 7.264, -12.445], [2.57, 5.755, -12.364], [0.003, 6.0, -12.319], [-5.966, 6.424, -10.812], [-2.968, 6.447, -10.732], [3.023, 6.03, -10.579], [-0.023, 6.134, -10.499], [1.475, 8.424, -10.412], [1.46, 3.378, -10.268], [-0.011, 9.647, -10.266], [-1.518, 3.39, -10.188], [-3.068, 9.519, -10.186], [-1.476, 8.579, -9.924], [-0.077, 2.324, -9.771], [-4.575, 8.554, -9.732], [0.047, 0.449, -9.539], [-4.523, 6.656, -9.489], [1.518, 6.51, -9.421], [-1.523, 6.656, -9.434], [-2.962, 10.85, -8.874], [-4.503, 4.745, -8.879], [-1.578, 4.668, -8.833], [1.482, 4.621, -8.787], [3.002, 6.73, -8.118], [-6.057, 6.745, -8.129], [-3.009, 6.778, -8.109], [-0.005, 6.761, -8.094], [3.016, 4.832, -7.41], [0.0, 4.809, -7.41], [-3.028, 4.838, -7.428], [-6.076, 4.861, -7.421], [-3.037, 2.901, -7.246], [-1.512, 9.079, -7.139], [-0.009, 2.917, -7.076], [-4.552, 9.075, -7.06], [-1.527, 1.932, -6.796], [-6.074, 8.076, -6.798], [0.001, 8.095, -6.787], [-3.028, 8.102, -6.778], [-3.045, 11.34, -6.28], [-4.545, 5.186, -6.284], [1.508, 5.223, -6.259], [-1.521, 5.193, -6.275], [0.001, 7.622, -5.035], [-1.53, 1.479, -5.034], [-3.031, 7.598, -5.03], [-6.074, 7.59, -5.035], [-3.038, 10.878, -4.484], [-4.557, 4.751, -4.484], [1.519, 4.751, -4.484], [-1.519, 4.751, -4.484], [0.0, 3.757, -4.196], [-4.557, 9.885, -4.196], [-3.038, 3.757, -4.196], [-1.519, 9.885, -4.196], [0.0, 1.848, -3.866], [-4.557, 7.976, -3.866], [1.519, 7.976, -3.866], [-1.519, 7.976, -3.866], [-3.038, 12.213, -3.178], [-4.557, 6.085, -3.178], [1.519, 6.085, -3.178], [-1.519, 6.085, -3.178], [0.0, 8.141, -2.462], [-1.519, 2.013, -2.462], [-3.038, 8.141, -2.462], [-6.076, 8.141, -2.462], [0.0, 6.251, -1.775], [3.038, 6.251, -1.775], [-3.038, 6.251, -1.775], [-6.076, 6.251, -1.775], [0.0, 4.341, -1.445], [3.038, 4.341, -1.445], [-3.038, 4.341, -1.445], [-1.519, 10.469, -1.445], [0.0, 9.476, -1.156], [-1.519, 3.348, -1.156], [-3.038, 9.476, -1.156], [1.519, 3.348, -1.156], [0.0, 0.476, -0.616], [-4.557, 6.604, -0.616], [1.519, 6.604, -0.616], [-1.519, 6.604, -0.616], [0.0, 9.008, 0.616], [-1.519, 2.88, 0.616], [-3.038, 9.008, 0.616], [1.519, 2.88, 0.616], [0.0, 0.008, 1.156], [-4.557, 6.136, 1.156], [1.519, 6.136, 1.156], [-1.519, 6.136, 1.156], [0.0, 5.143, 1.445], [3.038, 5.143, 1.445], [-3.038, 5.143, 1.445], [-6.076, 5.143, 1.445], [0.0, 3.233, 1.775], [-4.557, 9.361, 1.775], [-3.038, 3.233, 1.775], [-1.519, 9.361, 1.775], [0.0, 1.343, 2.462], [-4.557, 7.471, 2.462], [1.519, 7.471, 2.462], [-1.519, 7.471, 2.462], [0.0, 9.527, 3.178], [-1.519, 3.399, 3.178], [-3.038, 9.527, 3.178], [1.519, 3.399, 3.178], [0.0, 7.636, 3.866], [-1.519, 1.509, 3.866], [-3.038, 7.636, 3.866], [-6.076, 7.636, 3.866], [0.0, 5.727, 4.196], [3.038, 5.727, 4.196], [-3.038, 5.727, 4.196], [-6.076, 5.727, 4.196], [-4.557, 4.734, 4.484], [-1.519, 4.734, 4.484], [-3.038, 10.861, 4.484], [1.519, 4.734, 4.484], [0.001, 1.87, 5.032], [-4.562, 8.009, 5.034], [1.524, 8.019, 5.025], [-1.521, 8.02, 5.035], [-4.553, 4.284, 6.28], [-1.507, 4.265, 6.263], [-3.05, 10.413, 6.281], [1.518, 4.277, 6.275], [-4.562, 7.508, 6.782], [-0.006, 1.384, 6.783], [1.523, 7.556, 6.784], [-1.516, 7.532, 6.796], [-3.036, 6.533, 7.075], [0.012, 6.559, 7.075], [-6.084, 6.535, 7.135], [3.028, 6.551, 7.144], [0.0, 4.663, 7.412], [-3.014, 4.642, 7.413], [-1.523, 10.756, 7.413], [3.025, 4.635, 7.425], [0.014, 2.721, 8.096], [-3.017, 2.763, 8.099], [-4.582, 8.833, 8.115], [-1.531, 8.876, 8.113], [-1.452, 4.824, 8.822], [1.532, 4.769, 8.862], [-4.613, 4.774, 8.879], [-3.089, 10.87, 8.884], [-1.501, 2.91, 9.426], [1.49, 2.818, 9.445], [-3.053, 8.967, 9.455], [-0.031, 9.055, 9.522], [-3.003, 7.074, 9.73], [0.049, 7.186, 9.752], [-6.09, 7.044, 9.907], [3.074, 7.142, 9.922], [1.535, 6.163, 10.104], [-4.52, 6.12, 10.179], [-3.039, 12.187, 10.215], [-1.45, 6.108, 10.255], [-2.987, 3.423, 10.585], [0.008, 3.111, 10.665], [-4.647, 9.15, 10.74], [-1.628, 9.255, 10.791], [-2.551, 3.825, 12.331], [-2.134, 8.468, 12.456], [1.502, 5.48, 12.494], [0.178, 3.289, 12.495], [-3.368, 11.19, 12.514], [-3.841, 6.386, 12.594], [-4.769, 9.106, 12.682], [0.542, 7.961, 12.88], [-1.178, 5.931, 12.852], [-2.764, 9.837, 14.927], [3.6, 6.43, 14.501], [-3.218, 5.269, 15.074], [0.624, 2.205, 15.057], [-5.848, 5.76, 14.813], [-4.352, 7.795, 14.912], [1.015, 6.721, 15.045], [2.193, 4.26, 14.972], [-0.188, 9.417, 14.963], [-2.025, 2.633, 15.102], [-0.554, 4.686, 15.007], [-1.654, 7.287, 15.023], [1.556, 5.524, 17.35], [-6.436, 7.044, 17.287], [-2.28, 8.603, 17.342], [-2.646, 3.988, 17.362], [0.436, 8.03, 17.337], [0.099, 3.427, 17.347], [-3.349, 11.132, 17.202], [-3.739, 6.5, 17.329], [-4.864, 9.077, 17.329], [-5.268, 4.452, 17.376], [-1.086, 5.995, 17.337], [-1.491, 1.435, 17.409], [-0.558, 4.748, 19.714], [3.639, 6.268, 19.655], [-4.332, 7.81, 19.738], [-0.165, 9.342, 19.698], [-1.631, 7.248, 19.699], [-2.016, 2.655, 19.687], [2.174, 4.195, 19.668], [-5.8, 5.733, 19.673], [0.649, 2.159, 19.669], [-2.802, 9.849, 19.696], [-3.177, 5.251, 19.673], [0.972, 6.751, 19.702]]}, "structure_relaxed_in_r2scan": {"lattice_angstrom": [[4.557, 6.128, 0.0], [-7.596, 6.128, 0.0], [3.708, 0.281, 37.077]], "species": ["Ge", "W", "Ge", "Ge", "Ge", "Ge", "Ge", "Ge", "Ge", "W", "W", "W", "W", "W", "Ge", "W", "Ge", "Ge", "Ge", "Ge", "Ge", "Ge", "Ge", "O", "O", "O", "O", "O", "Ga", "Ga", "Ga", "Ga", "O", "O", "O", "Ga", "Ga", "Ga", "Ga", "O", "O", "O", "O", "O", "O", "O", "O", "Ga", "Ga", "Ga", "Ga", "O", "O", "O", "O", "Ga", "Ga", "Ga", "Ga", "O", "O", "O", "O", "O", "O", "O", "O", "Ga", "Ga", "Ga", "Ga", "O", "O", "O", "O", "Ga", "Ga", "Ga", "Ga", "O", "O", "O", "O", "O", "O", "O", "O", "Ga", "Ga", "Ga", "Ga", "O", "O", "O", "O", "Ga", "Ga", "Ga", "Ga", "O", "O", "O", "O", "O", "O", "O", "O", "Ga", "Ga", "Ga", "Ga", "O", "O", "O", "O", "Ga", "Ga", "Ga", "Ga", "O", "O", "O", "O", "O", "O", "O", "O", "Ga", "Ga", "Ga", "Ga", "O", "O", "O", "O", "Ga", "Ga", "Ga", "Ga", "O", "O", "O", "O", "O", "O", "O", "O", "Ga", "Ga", "Ga", "Ga", "O", "O", "O", "O", "Ga", "Ga", "Ga", "Ga", "O", "O", "O", "O", "O", "O", "O", "O", "Ga", "Ga", "Ga", "Ga", "O", "O", "O", "O", "Ga", "Ga", "Ga", "Ga", "O", "O", "O", "O", "Ge", "Ge", "Ge", "Ge", "Ge", "Ge", "W", "Ge", "W", "W", "Ge", "W", "W", "Ge", "Ge", "W", "Ge", "Ge", "Ge", "Ge", "Ge", "Ge", "Ge", "Ge", "Ge", "Ge", "Ge", "Ge", "Ge", "W", "W", "W", "W", "Ge", "Ge", "Ge", "Ge", "Ge", "Ge", "Ge", "Ge", "W", "W", "W", "W"], "cartesian_positions_angstrom": [[1.635, 2.131, -15.082], [-0.616, 7.292, -15.242], [0.614, 4.756, -15.071], [2.093, 6.761, -15.116], [-3.592, 3.157, -15.122], [-1.749, 9.821, -15.136], [-3.278, 7.754, -15.025], [-2.113, 5.253, -15.036], [0.252, -0.078, -14.504], [-0.976, 2.75, -15.055], [3.263, 4.151, -15.216], [-4.782, 5.686, -15.053], [1.217, 3.539, -12.905], [1.51, 8.045, -12.963], [-0.437, 1.57, -12.806], [-2.816, 6.51, -12.748], [-1.051, 8.274, -12.884], [-3.701, 9.443, -12.69], [-1.539, 4.005, -12.568], [-4.301, 4.337, -12.651], [-5.338, 7.27, -12.388], [2.46, 5.711, -12.269], [-0.074, 6.036, -12.318], [-5.951, 6.451, -10.784], [-2.969, 6.46, -10.749], [3.0, 6.068, -10.547], [-0.036, 6.126, -10.489], [1.456, 8.432, -10.244], [1.453, 3.391, -10.273], [-0.024, 9.668, -10.273], [-1.536, 3.387, -10.158], [-3.076, 9.545, -10.238], [-1.496, 8.593, -9.91], [-0.071, 2.343, -9.741], [-4.569, 8.57, -9.736], [0.04, 0.472, -9.523], [-4.52, 6.676, -9.472], [1.497, 6.568, -9.402], [-1.525, 6.675, -9.446], [-2.966, 10.865, -8.877], [-4.514, 4.762, -8.849], [-1.577, 4.69, -8.799], [1.484, 4.648, -8.768], [3.005, 6.75, -8.094], [-6.063, 6.768, -8.108], [-3.012, 6.799, -8.107], [-0.016, 6.782, -8.074], [3.011, 4.854, -7.423], [-0.005, 4.836, -7.416], [-3.03, 4.862, -7.425], [-6.075, 4.879, -7.435], [-3.037, 2.93, -7.185], [-1.514, 9.102, -7.11], [-0.012, 2.946, -7.039], [-4.556, 9.096, -7.046], [-1.525, 1.952, -6.788], [-6.077, 8.101, -6.796], [-0.002, 8.118, -6.781], [-3.032, 8.126, -6.784], [-3.045, 11.337, -6.274], [-4.548, 5.201, -6.269], [1.506, 5.231, -6.246], [-1.524, 5.213, -6.257], [0.0, 7.639, -5.022], [-1.528, 1.493, -5.02], [-3.032, 7.621, -5.025], [-6.074, 7.61, -5.025], [-3.038, 10.878, -4.484], [-4.557, 4.751, -4.484], [1.519, 4.751, -4.484], [-1.519, 4.751, -4.484], [0.0, 3.757, -4.196], [-4.557, 9.885, -4.196], [-3.038, 3.757, -4.196], [-1.519, 9.885, -4.196], [0.0, 1.848, -3.866], [-4.557, 7.976, -3.866], [1.519, 7.976, -3.866], [-1.519, 7.976, -3.866], [-3.038, 12.213, -3.178], [-4.557, 6.085, -3.178], [1.519, 6.085, -3.178], [-1.519, 6.085, -3.178], [0.0, 8.141, -2.462], [-1.519, 2.013, -2.462], [-3.038, 8.141, -2.462], [-6.076, 8.141, -2.462], [0.0, 6.251, -1.775], [3.038, 6.251, -1.775], [-3.038, 6.251, -1.775], [-6.076, 6.251, -1.775], [0.0, 4.341, -1.445], [3.038, 4.341, -1.445], [-3.038, 4.341, -1.445], [-1.519, 10.469, -1.445], [0.0, 9.476, -1.156], [-1.519, 3.348, -1.156], [-3.038, 9.476, -1.156], [1.519, 3.348, -1.156], [0.0, 0.476, -0.616], [-4.557, 6.604, -0.616], [1.519, 6.604, -0.616], [-1.519, 6.604, -0.616], [0.0, 9.008, 0.616], [-1.519, 2.88, 0.616], [-3.038, 9.008, 0.616], [1.519, 2.88, 0.616], [0.0, 0.008, 1.156], [-4.557, 6.136, 1.156], [1.519, 6.136, 1.156], [-1.519, 6.136, 1.156], [0.0, 5.143, 1.445], [3.038, 5.143, 1.445], [-3.038, 5.143, 1.445], [-6.076, 5.143, 1.445], [0.0, 3.233, 1.775], [-4.557, 9.361, 1.775], [-3.038, 3.233, 1.775], [-1.519, 9.361, 1.775], [0.0, 1.343, 2.462], [-4.557, 7.471, 2.462], [1.519, 7.471, 2.462], [-1.519, 7.471, 2.462], [0.0, 9.527, 3.178], [-1.519, 3.399, 3.178], [-3.038, 9.527, 3.178], [1.519, 3.399, 3.178], [0.0, 7.636, 3.866], [-1.519, 1.509, 3.866], [-3.038, 7.636, 3.866], [-6.076, 7.636, 3.866], [0.0, 5.727, 4.196], [3.038, 5.727, 4.196], [-3.038, 5.727, 4.196], [-6.076, 5.727, 4.196], [-4.557, 4.734, 4.484], [-1.519, 4.734, 4.484], [-3.038, 10.861, 4.484], [1.519, 4.734, 4.484], [0.001, 1.854, 5.025], [-4.562, 7.992, 5.025], [1.522, 8.003, 5.015], [-1.522, 8.003, 5.024], [-4.557, 4.291, 6.273], [-1.507, 4.257, 6.247], [-3.051, 10.416, 6.273], [1.518, 4.272, 6.263], [-4.565, 7.502, 6.787], [-0.009, 1.375, 6.789], [1.516, 7.542, 6.784], [-1.52, 7.524, 6.797], [-3.04, 6.523, 7.051], [0.005, 6.542, 7.041], [-6.086, 6.525, 7.114], [3.023, 6.536, 7.101], [0.001, 4.649, 7.416], [-3.013, 4.632, 7.415], [-1.527, 10.751, 7.429], [3.021, 4.629, 7.435], [0.014, 2.716, 8.091], [-3.023, 2.756, 8.078], [-4.589, 8.833, 8.106], [-1.534, 8.872, 8.097], [-1.47, 4.812, 8.785], [1.523, 4.769, 8.844], [-4.612, 4.772, 8.879], [-3.086, 10.874, 8.87], [-1.504, 2.896, 9.423], [1.484, 2.821, 9.463], [-3.069, 8.971, 9.448], [-0.028, 9.04, 9.512], [-3.012, 7.081, 9.714], [0.048, 7.174, 9.715], [-6.09, 7.04, 9.898], [3.081, 7.128, 9.846], [1.536, 6.162, 10.124], [-4.515, 6.12, 10.198], [-3.046, 12.187, 10.242], [-1.449, 6.1, 10.232], [-2.985, 3.375, 10.571], [-0.007, 3.105, 10.668], [-4.646, 9.155, 10.73], [-1.631, 9.233, 10.763], [-2.57, 3.828, 12.318], [-2.151, 8.39, 12.373], [1.561, 5.507, 12.496], [0.195, 3.355, 12.488], [-3.311, 11.187, 12.531], [-3.844, 6.294, 12.605], [-4.74, 9.11, 12.691], [0.472, 8.056, 12.881], [-1.143, 5.918, 12.812], [-2.818, 9.871, 14.884], [3.636, 6.374, 14.61], [-3.2, 5.262, 15.021], [0.634, 2.195, 14.996], [-5.833, 5.754, 14.811], [-4.336, 7.782, 14.902], [0.995, 6.698, 14.987], [2.156, 4.238, 14.927], [-0.243, 9.461, 14.816], [-2.006, 2.583, 14.948], [-0.574, 4.675, 14.956], [-1.637, 7.28, 14.981], [1.554, 5.514, 17.303], [-6.416, 7.034, 17.243], [-2.268, 8.593, 17.306], [-2.629, 3.967, 17.276], [0.452, 8.034, 17.239], [0.097, 3.403, 17.272], [-3.353, 11.112, 17.173], [-3.721, 6.491, 17.286], [-4.862, 9.064, 17.282], [-5.282, 4.462, 17.288], [-1.076, 6.003, 17.295], [-1.486, 1.414, 17.331], [-0.533, 4.74, 19.655], [3.668, 6.267, 19.601], [-4.305, 7.794, 19.714], [-0.15, 9.321, 19.622], [-1.628, 7.228, 19.686], [-2.008, 2.645, 19.611], [2.194, 4.188, 19.633], [-5.763, 5.724, 19.629], [0.675, 2.161, 19.605], [-2.785, 9.838, 19.645], [-3.134, 5.196, 19.553], [0.997, 6.738, 19.646]]}}, {"contact_face": "(110)", "contact_strains_percent": [3.9, -6.8], "area_angstrom2": 74.5, "formula": "Ga64Ge47O96W21", "electron_barrier_eV": 0.82, "hole_barrier_eV": 3.37, "interface_energy_J_per_m2": 1.73, "rough_electron_barriers_at_the_semiconductors_upper_and_lower_faces_from_the_field_in_its_middle_eV": [0.98, 0.66], "k_mesh": [4, 4, 1], "largest_force_eV_per_angstrom": 0.074, "relaxation_settled": true, "thickest_mixed_layer_angstrom": 0.0, "contact_atoms": 68, "contact_atoms_over_3.6_angstrom_from_the_semiconductors": 48, "structure_from_the_learned_potential": {"lattice_angstrom": [[4.557, 6.128, 0.0], [-7.596, 6.128, 0.0], [1.581, 1.751, 37.258]], "species": ["Ge", "Ge", "Ge", "W", "Ge", "W", "Ge", "W", "Ge", "Ge", "Ge", "W", "Ge", "Ge", "W", "W", "Ge", "Ge", "Ge", "Ge", "Ge", "Ge", "O", "O", "O", "O", "Ga", "Ga", "Ga", "Ga", "O", "O", "O", "O", "Ga", "Ga", "Ga", "Ga", "O", "O", "O", "O", "O", "O", "O", "O", "Ga", "Ga", "Ga", "Ga", "O", "O", "O", "O", "Ga", "Ga", "Ga", "Ga", "O", "O", "O", "O", "O", "O", "O", "O", "Ga", "Ga", "Ga", "Ga", "O", "O", "O", "O", "Ga", "Ga", "Ga", "Ga", "O", "O", "O", "O", "O", "O", "O", "O", "Ga", "Ga", "Ga", "Ga", "O", "O", "O", "O", "Ga", "Ga", "Ga", "Ga", "O", "O", "O", "O", "O", "O", "O", "O", "Ga", "Ga", "Ga", "Ga", "O", "O", "O", "O", "Ga", "Ga", "Ga", "Ga", "O", "O", "O", "O", "O", "O", "O", "O", "Ga", "Ga", "Ga", "Ga", "O", "O", "O", "O", "Ga", "Ga", "Ga", "Ga", "O", "O", "O", "O", "O", "O", "O", "O", "Ga", "Ga", "Ga", "Ga", "O", "O", "O", "O", "Ga", "Ga", "Ga", "Ga", "O", "O", "O", "O", "O", "O", "O", "O", "Ga", "Ga", "Ga", "Ga", "O", "O", "O", "O", "Ga", "Ga", "Ga", "Ga", "O", "O", "O", "O", "Ge", "Ge", "Ge", "Ge", "Ge", "W", "W", "Ge", "Ge", "W", "W", "W", "Ge", "Ge", "Ge", "Ge", "W", "Ge", "W", "Ge", "Ge", "Ge", "Ge", "Ge", "Ge", "Ge", "Ge", "Ge", "Ge", "Ge", "W", "W", "W", "W", "Ge", "Ge", "Ge", "Ge", "Ge", "Ge", "Ge", "Ge", "W", "W", "W", "W"], "cartesian_positions_angstrom": [[-1.279, 1.876, -15.286], [-6.083, 7.425, -15.296], [-1.956, 9.051, -15.257], [0.669, 8.482, -15.297], [-0.841, 6.402, -15.14], [-3.482, 6.974, -15.21], [-4.615, 9.486, -15.027], [-3.124, 11.564, -15.206], [1.797, 6.008, -15.017], [-4.993, 4.906, -14.982], [-2.409, 4.411, -15.019], [0.292, 3.861, -14.865], [0.202, 1.666, -13.133], [-2.218, 8.005, -12.942], [-3.35, 5.781, -12.805], [0.242, 6.451, -12.793], [0.476, 9.078, -12.747], [-3.258, 10.424, -12.649], [-1.212, 4.309, -12.547], [1.564, 4.167, -12.495], [2.687, 6.7, -12.32], [-5.864, 5.962, -12.3], [-3.096, 6.132, -10.779], [0.012, 6.454, -10.771], [3.019, 6.302, -10.581], [-6.076, 6.202, -10.521], [-1.448, 3.392, -10.213], [-3.065, 9.576, -10.213], [0.038, 9.476, -10.212], [1.53, 3.354, -10.157], [-1.554, 8.537, -9.974], [-4.528, 8.477, -9.953], [0.028, 2.334, -9.845], [-2.973, 2.408, -9.841], [-1.54, 6.592, -9.606], [-4.521, 6.583, -9.466], [1.481, 6.627, -9.434], [-0.007, 0.478, -9.38], [-1.485, 4.723, -8.889], [-4.541, 4.652, -8.862], [1.5, 4.701, -8.85], [-3.065, 10.821, -8.82], [-3.023, 6.749, -8.168], [-0.017, 6.772, -8.143], [-6.055, 6.74, -8.07], [3.026, 6.748, -8.066], [-3.029, 4.834, -7.437], [-0.008, 4.851, -7.43], [-1.513, 10.964, -7.406], [3.03, 4.84, -7.398], [-4.559, 9.053, -7.15], [-1.523, 9.056, -7.154], [-0.0, 2.941, -7.12], [-3.036, 2.939, -7.116], [-3.038, 8.072, -6.812], [-0.003, 8.086, -6.797], [-6.078, 8.088, -6.773], [-1.518, 1.967, -6.77], [-3.036, 11.323, -6.27], [-4.544, 5.198, -6.283], [1.508, 5.205, -6.275], [-1.522, 5.211, -6.286], [-0.002, 7.608, -5.04], [-1.518, 1.472, -5.024], [-3.04, 7.609, -5.048], [-6.077, 7.604, -5.025], [-3.038, 10.878, -4.484], [-4.557, 4.751, -4.484], [1.519, 4.751, -4.484], [-1.519, 4.751, -4.484], [0.0, 3.757, -4.196], [-4.557, 9.885, -4.196], [-3.038, 3.757, -4.196], [-1.519, 9.885, -4.196], [0.0, 1.848, -3.866], [-4.557, 7.976, -3.866], [1.519, 7.976, -3.866], [-1.519, 7.976, -3.866], [-3.038, 12.213, -3.178], [-4.557, 6.085, -3.178], [1.519, 6.085, -3.178], [-1.519, 6.085, -3.178], [0.0, 8.141, -2.462], [-1.519, 2.013, -2.462], [-3.038, 8.141, -2.462], [-6.076, 8.141, -2.462], [0.0, 6.251, -1.775], [3.038, 6.251, -1.775], [-3.038, 6.251, -1.775], [-6.076, 6.251, -1.775], [0.0, 4.341, -1.445], [3.038, 4.341, -1.445], [-3.038, 4.341, -1.445], [-1.519, 10.469, -1.445], [0.0, 9.476, -1.156], [-1.519, 3.348, -1.156], [-3.038, 9.476, -1.156], [1.519, 3.348, -1.156], [0.0, 0.476, -0.616], [-4.557, 6.604, -0.616], [1.519, 6.604, -0.616], [-1.519, 6.604, -0.616], [0.0, 9.008, 0.616], [-1.519, 2.88, 0.616], [-3.038, 9.008, 0.616], [1.519, 2.88, 0.616], [0.0, 0.008, 1.156], [-4.557, 6.136, 1.156], [1.519, 6.136, 1.156], [-1.519, 6.136, 1.156], [0.0, 5.143, 1.445], [3.038, 5.143, 1.445], [-3.038, 5.143, 1.445], [-6.076, 5.143, 1.445], [0.0, 3.233, 1.775], [-4.557, 9.361, 1.775], [-3.038, 3.233, 1.775], [-1.519, 9.361, 1.775], [0.0, 1.343, 2.462], [-4.557, 7.471, 2.462], [1.519, 7.471, 2.462], [-1.519, 7.471, 2.462], [0.0, 9.527, 3.178], [-1.519, 3.399, 3.178], [-3.038, 9.527, 3.178], [1.519, 3.399, 3.178], [0.0, 7.636, 3.866], [-1.519, 1.509, 3.866], [-3.038, 7.636, 3.866], [-6.076, 7.636, 3.866], [0.0, 5.727, 4.196], [3.038, 5.727, 4.196], [-3.038, 5.727, 4.196], [-6.076, 5.727, 4.196], [-4.557, 4.734, 4.484], [-1.519, 4.734, 4.484], [-3.038, 10.861, 4.484], [1.519, 4.734, 4.484], [0.004, 1.882, 5.025], [-4.558, 8.007, 5.029], [1.519, 8.009, 5.042], [-1.521, 8.014, 5.03], [-4.562, 4.269, 6.282], [-1.515, 4.276, 6.271], [-3.041, 10.408, 6.278], [1.525, 4.283, 6.268], [-4.561, 7.514, 6.78], [-1.522, 7.529, 6.783], [0.007, 1.401, 6.778], [1.522, 7.54, 6.808], [-3.04, 6.532, 7.094], [-6.077, 6.533, 7.116], [3.044, 6.56, 7.12], [0.001, 6.562, 7.124], [-3.038, 4.636, 7.406], [0.018, 4.656, 7.409], [3.033, 4.654, 7.425], [-1.529, 10.75, 7.43], [-4.556, 8.856, 8.083], [-0.0, 2.747, 8.077], [-1.528, 8.834, 8.131], [-3.044, 2.753, 8.143], [-1.498, 4.817, 8.816], [1.547, 4.807, 8.84], [-3.046, 10.884, 8.866], [-4.613, 4.755, 8.892], [1.524, 2.887, 9.419], [-3.062, 8.962, 9.456], [-1.511, 2.898, 9.449], [0.004, 9.022, 9.534], [-3.111, 7.038, 9.783], [-6.108, 7.13, 9.847], [3.054, 7.151, 9.868], [0.059, 7.118, 9.894], [-1.521, 6.167, 10.084], [-3.036, 12.24, 10.152], [-4.64, 6.094, 10.22], [1.581, 6.04, 10.32], [0.036, 3.245, 10.592], [-4.588, 9.203, 10.647], [-2.948, 3.417, 10.726], [-1.588, 9.139, 10.739], [-0.059, 4.223, 12.126], [-4.447, 9.364, 12.478], [-3.014, 11.422, 12.53], [-2.199, 6.442, 12.571], [-4.908, 5.058, 12.57], [-2.524, 3.875, 12.648], [-1.787, 8.945, 12.725], [-1.358, 1.596, 12.756], [0.578, 7.732, 12.764], [1.89, 5.549, 12.902], [-1.718, 11.106, 14.973], [1.744, 3.33, 15.091], [0.254, 1.336, 14.843], [-4.742, 6.978, 14.929], [-1.006, 3.872, 14.956], [-3.212, 8.976, 14.976], [2.058, 7.922, 15.12], [-3.603, 4.333, 15.01], [-2.119, 6.412, 15.135], [-0.592, 8.491, 15.036], [0.498, 5.861, 15.018], [3.234, 5.425, 15.095], [0.381, 3.58, 17.347], [-3.43, 6.669, 17.376], [-3.028, 11.264, 17.396], [0.777, 8.171, 17.421], [-4.593, 9.253, 17.359], [-0.804, 6.186, 17.419], [-4.977, 4.671, 17.371], [-1.154, 1.574, 17.363], [-1.916, 8.747, 17.366], [1.875, 5.648, 17.411], [-2.297, 4.112, 17.418], [-6.091, 7.186, 17.45], [0.19, 1.288, 19.776], [-3.608, 4.374, 19.718], [-3.211, 8.943, 19.677], [0.563, 5.887, 19.775], [-4.783, 6.949, 19.761], [-0.994, 3.879, 19.695], [-0.592, 8.488, 19.738], [3.189, 5.429, 19.816], [-2.11, 6.45, 19.762], [1.692, 3.38, 19.759], [2.084, 7.907, 19.793], [-1.729, 11.004, 19.745]]}, "structure_relaxed_in_r2scan": {"lattice_angstrom": [[4.557, 6.128, 0.0], [-7.596, 6.128, 0.0], [1.569, 1.755, 37.248]], "species": ["Ge", "Ge", "Ge", "W", "Ge", "W", "Ge", "W", "Ge", "Ge", "Ge", "W", "Ge", "Ge", "W", "W", "Ge", "Ge", "Ge", "Ge", "Ge", "Ge", "O", "O", "O", "O", "Ga", "Ga", "Ga", "Ga", "O", "O", "O", "O", "Ga", "Ga", "Ga", "Ga", "O", "O", "O", "O", "O", "O", "O", "O", "Ga", "Ga", "Ga", "Ga", "O", "O", "O", "O", "Ga", "Ga", "Ga", "Ga", "O", "O", "O", "O", "O", "O", "O", "O", "Ga", "Ga", "Ga", "Ga", "O", "O", "O", "O", "Ga", "Ga", "Ga", "Ga", "O", "O", "O", "O", "O", "O", "O", "O", "Ga", "Ga", "Ga", "Ga", "O", "O", "O", "O", "Ga", "Ga", "Ga", "Ga", "O", "O", "O", "O", "O", "O", "O", "O", "Ga", "Ga", "Ga", "Ga", "O", "O", "O", "O", "Ga", "Ga", "Ga", "Ga", "O", "O", "O", "O", "O", "O", "O", "O", "Ga", "Ga", "Ga", "Ga", "O", "O", "O", "O", "Ga", "Ga", "Ga", "Ga", "O", "O", "O", "O", "O", "O", "O", "O", "Ga", "Ga", "Ga", "Ga", "O", "O", "O", "O", "Ga", "Ga", "Ga", "Ga", "O", "O", "O", "O", "O", "O", "O", "O", "Ga", "Ga", "Ga", "Ga", "O", "O", "O", "O", "Ga", "Ga", "Ga", "Ga", "O", "O", "O", "O", "Ge", "Ge", "Ge", "Ge", "Ge", "W", "W", "Ge", "Ge", "W", "W", "W", "Ge", "Ge", "Ge", "Ge", "W", "Ge", "W", "Ge", "Ge", "Ge", "Ge", "Ge", "Ge", "Ge", "Ge", "Ge", "Ge", "Ge", "W", "W", "W", "W", "Ge", "Ge", "Ge", "Ge", "Ge", "Ge", "Ge", "Ge", "W", "W", "W", "W"], "cartesian_positions_angstrom": [[-1.259, 1.866, -15.267], [-6.13, 7.41, -15.26], [-1.968, 9.048, -15.233], [0.678, 8.494, -15.288], [-0.82, 6.412, -15.179], [-3.478, 6.938, -15.162], [-4.614, 9.446, -15.02], [-3.107, 11.506, -15.256], [1.828, 6.011, -14.999], [-4.977, 4.889, -15.041], [-2.382, 4.393, -14.977], [0.286, 3.883, -14.823], [0.16, 1.772, -13.083], [-2.215, 8.026, -12.923], [-3.337, 5.816, -12.809], [0.266, 6.418, -12.844], [0.358, 9.047, -12.746], [-3.242, 10.493, -12.634], [-1.187, 4.338, -12.509], [1.624, 4.165, -12.478], [2.696, 6.698, -12.295], [-5.875, 6.097, -12.33], [-3.1, 6.113, -10.738], [0.028, 6.416, -10.734], [3.02, 6.323, -10.554], [-6.072, 6.224, -10.528], [-1.451, 3.397, -10.21], [-3.08, 9.61, -10.242], [0.024, 9.458, -10.192], [1.529, 3.366, -10.164], [-1.576, 8.531, -9.983], [-4.526, 8.492, -9.903], [0.026, 2.351, -9.8], [-2.976, 2.419, -9.824], [-1.542, 6.584, -9.632], [-4.513, 6.595, -9.476], [1.471, 6.63, -9.436], [0.001, 0.488, -9.382], [-1.489, 4.721, -8.854], [-4.556, 4.653, -8.842], [1.508, 4.702, -8.814], [-3.059, 10.833, -8.799], [-3.028, 6.749, -8.146], [-0.01, 6.779, -8.119], [-6.059, 6.752, -8.059], [3.03, 6.757, -8.049], [-3.029, 4.848, -7.446], [-0.005, 4.867, -7.432], [-1.516, 10.974, -7.417], [3.031, 4.854, -7.404], [-4.557, 9.07, -7.101], [-1.523, 9.066, -7.122], [-0.0, 2.958, -7.08], [-3.036, 2.954, -7.082], [-3.039, 8.077, -6.817], [-0.001, 8.094, -6.796], [-6.078, 8.099, -6.777], [-1.518, 1.977, -6.773], [-3.035, 11.33, -6.254], [-4.547, 5.198, -6.27], [1.51, 5.216, -6.257], [-1.523, 5.216, -6.27], [-0.001, 7.623, -5.026], [-1.519, 1.489, -5.013], [-3.038, 7.624, -5.036], [-6.076, 7.618, -5.014], [-3.038, 10.878, -4.484], [-4.557, 4.751, -4.484], [1.519, 4.751, -4.484], [-1.519, 4.751, -4.484], [0.0, 3.757, -4.196], [-4.557, 9.885, -4.196], [-3.038, 3.757, -4.196], [-1.519, 9.885, -4.196], [0.0, 1.848, -3.866], [-4.557, 7.976, -3.866], [1.519, 7.976, -3.866], [-1.519, 7.976, -3.866], [-3.038, 12.213, -3.178], [-4.557, 6.085, -3.178], [1.519, 6.085, -3.178], [-1.519, 6.085, -3.178], [0.0, 8.141, -2.462], [-1.519, 2.013, -2.462], [-3.038, 8.141, -2.462], [-6.076, 8.141, -2.462], [0.0, 6.251, -1.775], [3.038, 6.251, -1.775], [-3.038, 6.251, -1.775], [-6.076, 6.251, -1.775], [0.0, 4.341, -1.445], [3.038, 4.341, -1.445], [-3.038, 4.341, -1.445], [-1.519, 10.469, -1.445], [0.0, 9.476, -1.156], [-1.519, 3.348, -1.156], [-3.038, 9.476, -1.156], [1.519, 3.348, -1.156], [0.0, 0.476, -0.616], [-4.557, 6.604, -0.616], [1.519, 6.604, -0.616], [-1.519, 6.604, -0.616], [0.0, 9.008, 0.616], [-1.519, 2.88, 0.616], [-3.038, 9.008, 0.616], [1.519, 2.88, 0.616], [0.0, 0.008, 1.156], [-4.557, 6.136, 1.156], [1.519, 6.136, 1.156], [-1.519, 6.136, 1.156], [0.0, 5.143, 1.445], [3.038, 5.143, 1.445], [-3.038, 5.143, 1.445], [-6.076, 5.143, 1.445], [0.0, 3.233, 1.775], [-4.557, 9.361, 1.775], [-3.038, 3.233, 1.775], [-1.519, 9.361, 1.775], [0.0, 1.343, 2.462], [-4.557, 7.471, 2.462], [1.519, 7.471, 2.462], [-1.519, 7.471, 2.462], [0.0, 9.527, 3.178], [-1.519, 3.399, 3.178], [-3.038, 9.527, 3.178], [1.519, 3.399, 3.178], [0.0, 7.636, 3.866], [-1.519, 1.509, 3.866], [-3.038, 7.636, 3.866], [-6.076, 7.636, 3.866], [0.0, 5.727, 4.196], [3.038, 5.727, 4.196], [-3.038, 5.727, 4.196], [-6.076, 5.727, 4.196], [-4.557, 4.734, 4.484], [-1.519, 4.734, 4.484], [-3.038, 10.861, 4.484], [1.519, 4.734, 4.484], [0.002, 1.868, 5.012], [-4.558, 7.991, 5.014], [1.518, 7.99, 5.032], [-1.52, 7.996, 5.018], [-4.56, 4.266, 6.269], [-1.52, 4.283, 6.264], [-3.038, 10.399, 6.26], [1.522, 4.279, 6.252], [-4.563, 7.504, 6.78], [-1.525, 7.522, 6.784], [0.005, 1.391, 6.778], [1.521, 7.532, 6.814], [-3.041, 6.52, 7.058], [-6.08, 6.516, 7.062], [3.043, 6.545, 7.08], [-0.002, 6.551, 7.098], [-3.044, 4.629, 7.427], [0.019, 4.647, 7.417], [3.035, 4.641, 7.425], [-1.528, 10.741, 7.437], [-4.559, 8.854, 8.055], [-0.009, 2.744, 8.057], [-1.526, 8.826, 8.119], [-3.04, 2.739, 8.135], [-1.504, 4.815, 8.811], [1.549, 4.801, 8.81], [-3.04, 10.88, 8.836], [-4.605, 4.754, 8.866], [1.523, 2.883, 9.412], [-3.058, 8.96, 9.454], [-1.504, 2.88, 9.453], [0.005, 9.02, 9.543], [-3.128, 7.04, 9.755], [-6.113, 7.12, 9.757], [3.052, 7.133, 9.84], [0.061, 7.114, 9.903], [-1.531, 6.192, 10.072], [-3.029, 12.233, 10.164], [-4.658, 6.096, 10.249], [1.59, 6.013, 10.345], [0.04, 3.253, 10.571], [-4.585, 9.186, 10.614], [-2.954, 3.398, 10.708], [-1.577, 9.154, 10.724], [-0.045, 4.156, 12.162], [-4.443, 9.358, 12.441], [-3.038, 11.428, 12.495], [-2.187, 6.413, 12.573], [-4.884, 5.074, 12.572], [-2.54, 3.846, 12.62], [-1.779, 8.892, 12.724], [-1.344, 1.565, 12.721], [0.548, 7.654, 12.746], [1.862, 5.536, 12.948], [-1.704, 11.095, 14.951], [1.712, 3.333, 15.1], [0.278, 1.321, 14.673], [-4.783, 6.996, 14.986], [-1.016, 3.84, 14.926], [-3.204, 8.962, 14.937], [2.05, 7.908, 15.092], [-3.601, 4.332, 14.99], [-2.124, 6.397, 15.14], [-0.592, 8.492, 15.044], [0.489, 5.832, 15.039], [3.235, 5.43, 15.096], [0.382, 3.574, 17.34], [-3.42, 6.668, 17.366], [-3.018, 11.266, 17.371], [0.792, 8.164, 17.414], [-4.595, 9.24, 17.35], [-0.795, 6.164, 17.42], [-4.97, 4.66, 17.364], [-1.139, 1.564, 17.308], [-1.916, 8.749, 17.35], [1.876, 5.64, 17.412], [-2.283, 4.094, 17.431], [-6.06, 7.161, 17.476], [0.196, 1.293, 19.771], [-3.587, 4.388, 19.715], [-3.224, 8.95, 19.688], [0.57, 5.897, 19.79], [-4.783, 6.93, 19.746], [-0.989, 3.873, 19.711], [-0.592, 8.497, 19.706], [3.194, 5.425, 19.776], [-2.12, 6.501, 19.775], [1.666, 3.408, 19.758], [2.113, 7.89, 19.803], [-1.716, 10.956, 19.755]]}}], "notes_on_the_results": {"notes": ["the valence edge is the highest level on the k-mesh, without spin–orbit coupling, so the gap and the hole barrier may be a little over this method's converged values"]}, "run_times": ["structure search with the learned potential PET-MAD, 2 runs (228 atoms): 1,060 to 1,076 s each on 16 vCPUs (AMD EPYC).", "r²SCAN relaxation, 2 runs (228 atoms): 498 to 503 s each on 16 vCPUs (AMD EPYC).", "r²SCAN single point (228 atoms): 1,531 s on 60 vCPUs (AMD EPYC).", "r²SCAN single point (228 atoms): 320 s on 60 vCPUs (Intel Xeon)."]}